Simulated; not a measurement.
{"series": "A free film of polar orthorhombic (Pca2₁) HfO2 with (010) faces, 2 layers of cations thick, at its crystal's own lattice, with both faces ended alike", "what_changes": "the ending", "about": "These values are gathered from the members' own records, and the series may have further members that aren't given here. A pair of members is compared in the methods that have both. The methods disagree on it if two put it in opposite orders, each by more than any stated margin, and it's otherwise too close to tell if one is within that margin. Signs are counted likewise. A percentage is null where the mean size is within the margin. Agreement between methods doesn't show that they're right.", "quantities": [{"quantity": "the film's gap, in eV", "methods_and_checks": [{"for": ["bare"], "about": "Single points, in VASP unless another code is named, on r²SCAN+rVV10 structures that the learned potential PET-MAD searched, at 0 K with static nuclei. One-shot HSE06 is HSE06's energy and levels on r²SCAN+rVV10's orbitals, without self-consistency. The crystals' ionisation energies in HSE06, one-shot or self-consistent, against 9 from photoemission on oxides and GaN: 7% off on average (our mark is 10%), and 3 are too large in size; the changes between them are 71% off (mark 50%), and 24 of 27 go the right way. This missed our marks. A search with twice the effort, from another seed, found a lower form, by over 0.02 J/m², in 0 of 40 bare films that keep their phase. The largest gain was 0.00 J/m², or 0% of their mean surface energy. The records give the forms so found, but a film with no such start may have missed as much. One-shot gaps are wider than self-consistent ones by 10% in TiO2, 32% in CeO2, and within 5% of them in our other compounds that had both."}, {"for": ["2 × (H2O taken up) on each face"], "about": "Single points, in VASP unless another code is named, on r²SCAN+rVV10 structures that the learned potential PET-MAD searched, at 0 K with static nuclei. One-shot HSE06 is HSE06's energy and levels on r²SCAN+rVV10's orbitals, without self-consistency. The crystals' ionisation energies in HSE06, one-shot or self-consistent, against 9 from photoemission on oxides and GaN: 7% off on average (our mark is 10%), and 3 are too large in size; the changes between them are 71% off (mark 50%), and 24 of 27 go the right way. This missed our marks. A search with twice the effort, from another seed, found a lower form, by over 0.02 J/m², in 3 of 34 films with an ending or moved ions that keep their phase. The largest gain was 0.09 J/m², or 8% of their mean surface energy. The records give the forms so found, but a film with no such start may have missed as much. With hydrogen on the faces, the levels depend on which of several nearly tied arrangements is lowest. In 33 of our first 94 watered films with several forms, those within 0.1 eV of each other differed by over 0.5 eV in the vacuum's step, and by up to 1.9 eV, or 30% of an ionisation energy. One-shot gaps are wider than self-consistent ones by 10% in TiO2, 32% in CeO2, and within 5% of them in our other compounds that had both."}, {"for": ["2 × (O replaced by 2 F) on each face"], "about": "Single points, in VASP unless another code is named, on r²SCAN+rVV10 structures that the learned potential PET-MAD searched, at 0 K with static nuclei. One-shot HSE06 is HSE06's energy and levels on r²SCAN+rVV10's orbitals, without self-consistency. The crystals' ionisation energies in HSE06, one-shot or self-consistent, against 9 from photoemission on oxides and GaN: 7% off on average (our mark is 10%), and 3 are too large in size; the changes between them are 71% off (mark 50%), and 24 of 27 go the right way. This missed our marks. A search with twice the effort, from another seed, found a lower form, by over 0.02 J/m², in 3 of 34 films with an ending or moved ions that keep their phase. The largest gain was 0.09 J/m², or 8% of their mean surface energy. The records give the forms so found, but a film with no such start may have missed as much. One-shot gaps are wider than self-consistent ones by 10% in TiO2, 32% in CeO2, and within 5% of them in our other compounds that had both."}], "members": [{"member": "bare", "note": "A film that we count as having left this phase is 0.49 J/m² lower in r²SCAN+rVV10. Any faces with which it leaves its phase are passed over, so its faces needn't be those that it has at other thicknesses. It's so thin that its middle lacks one of the crystal's sorts of anion, so our marks don't show whether it keeps the crystal's polarisation, and no shift is given.", "r²SCAN+rVV10": 4.02, "one-shot HSE06": 5.17, "HSE06": 5.07}, {"member": "2 × (H2O taken up) on each face", "note": "A film that we count as having left this phase is 0.05 J/m² lower in r²SCAN+rVV10. It lies on another cut of the crystal than the one that breaks the fewest bonds, on which it ended higher or left its phase. Like films may lie on either cut, and a difference between them can be mainly due to that. Though it passes our marks, it may lie between the polar and antipolar phases, so its energy and stress aren't counted as its faces' own. The bare film that its change counts from lies on another cut of the crystal, so that change includes rearranging the film from one cut to the other. The bare film that its change counts from is only metastable, 0.49 J/m² over one that has left the phase, in r²SCAN+rVV10. It's so thin that its middle lacks one of the crystal's sorts of anion, so our marks don't show whether it keeps the crystal's polarisation, and no shift is given.", "r²SCAN+rVV10": 4.78, "one-shot HSE06": 5.53, "HSE06": 5.47}, {"member": "2 × (O replaced by 2 F) on each face", "note": "A film that we count as having left this phase is 0.13 J/m² lower in r²SCAN+rVV10. Any faces with which it leaves its phase are passed over, so its faces needn't be those that it has at other thicknesses. It lies on another cut of the crystal than the one that breaks the fewest bonds, on which it ended higher or left its phase. Like films may lie on either cut, and a difference between them can be mainly due to that. The bare film that its change counts from lies on another cut of the crystal, so that change includes rearranging the film from one cut to the other. The bare film that its change counts from is only metastable, 0.49 J/m² over one that has left the phase, in r²SCAN+rVV10. It's so thin that its middle lacks one of the crystal's sorts of anion, so our marks don't show whether it keeps the crystal's polarisation, and no shift is given.", "r²SCAN+rVV10": 5.37, "one-shot HSE06": 6.76, "HSE06": 6.65}], "agreement": {"margin": 0.05, "all methods": {"on_each_member's_sign": {"agree": 3, "disagree": 0}, "on_each_pair's_order": {"agree": 3, "disagree": 0}}, "one-shot HSE06 against r²SCAN+rVV10": {"on_each_member's_sign": {"agree": 3, "disagree": 0}, "on_each_pair's_order": {"agree": 3, "disagree": 0}, "mean_difference": 1.1, "mean_absolute_difference_as_percent_of_the_mean_size": 23.2, "mean_absolute_difference_in_changes_between_members_as_percent_of_their_mean_size": 47.4}, "HSE06 against r²SCAN+rVV10": {"on_each_member's_sign": {"agree": 3, "disagree": 0}, "on_each_pair's_order": {"agree": 3, "disagree": 0}, "mean_difference": 1.01, "mean_absolute_difference_as_percent_of_the_mean_size": 21.3, "mean_absolute_difference_in_changes_between_members_as_percent_of_their_mean_size": 43.7}}}, {"quantity": "the crystal's ionisation energy through the film's faces, as their mean, in eV", "methods_and_checks": [{"for": ["bare"], "about": "Single points, in VASP unless another code is named, on r²SCAN+rVV10 structures that the learned potential PET-MAD searched, at 0 K with static nuclei. One-shot HSE06 is HSE06's energy and levels on r²SCAN+rVV10's orbitals, without self-consistency. The crystals' ionisation energies in HSE06, one-shot or self-consistent, against 9 from photoemission on oxides and GaN: 7% off on average (our mark is 10%), and 3 are too large in size; the changes between them are 71% off (mark 50%), and 24 of 27 go the right way. This missed our marks. A search with twice the effort, from another seed, found a lower form, by over 0.02 J/m², in 0 of 40 bare films that keep their phase. The largest gain was 0.00 J/m², or 0% of their mean surface energy. The records give the forms so found, but a film with no such start may have missed as much. One-shot gaps are wider than self-consistent ones by 10% in TiO2, 32% in CeO2, and within 5% of them in our other compounds that had both."}, {"for": ["2 × (H2O taken up) on each face"], "about": "Single points, in VASP unless another code is named, on r²SCAN+rVV10 structures that the learned potential PET-MAD searched, at 0 K with static nuclei. One-shot HSE06 is HSE06's energy and levels on r²SCAN+rVV10's orbitals, without self-consistency. The crystals' ionisation energies in HSE06, one-shot or self-consistent, against 9 from photoemission on oxides and GaN: 7% off on average (our mark is 10%), and 3 are too large in size; the changes between them are 71% off (mark 50%), and 24 of 27 go the right way. This missed our marks. A search with twice the effort, from another seed, found a lower form, by over 0.02 J/m², in 3 of 34 films with an ending or moved ions that keep their phase. The largest gain was 0.09 J/m², or 8% of their mean surface energy. The records give the forms so found, but a film with no such start may have missed as much. With hydrogen on the faces, the levels depend on which of several nearly tied arrangements is lowest. In 33 of our first 94 watered films with several forms, those within 0.1 eV of each other differed by over 0.5 eV in the vacuum's step, and by up to 1.9 eV, or 30% of an ionisation energy. One-shot gaps are wider than self-consistent ones by 10% in TiO2, 32% in CeO2, and within 5% of them in our other compounds that had both."}, {"for": ["2 × (O replaced by 2 F) on each face"], "about": "Single points, in VASP unless another code is named, on r²SCAN+rVV10 structures that the learned potential PET-MAD searched, at 0 K with static nuclei. One-shot HSE06 is HSE06's energy and levels on r²SCAN+rVV10's orbitals, without self-consistency. The crystals' ionisation energies in HSE06, one-shot or self-consistent, against 9 from photoemission on oxides and GaN: 7% off on average (our mark is 10%), and 3 are too large in size; the changes between them are 71% off (mark 50%), and 24 of 27 go the right way. This missed our marks. A search with twice the effort, from another seed, found a lower form, by over 0.02 J/m², in 3 of 34 films with an ending or moved ions that keep their phase. The largest gain was 0.09 J/m², or 8% of their mean surface energy. The records give the forms so found, but a film with no such start may have missed as much. One-shot gaps are wider than self-consistent ones by 10% in TiO2, 32% in CeO2, and within 5% of them in our other compounds that had both."}], "members": [{"member": "bare", "note": "A film that we count as having left this phase is 0.49 J/m² lower in r²SCAN+rVV10. Any faces with which it leaves its phase are passed over, so its faces needn't be those that it has at other thicknesses. It's so thin that its middle lacks one of the crystal's sorts of anion, so our marks don't show whether it keeps the crystal's polarisation, and no shift is given.", "r²SCAN+rVV10": 7.51, "one-shot HSE06": 8.27, "HSE06": 8.28}, {"member": "2 × (H2O taken up) on each face", "note": "A film that we count as having left this phase is 0.05 J/m² lower in r²SCAN+rVV10. It lies on another cut of the crystal than the one that breaks the fewest bonds, on which it ended higher or left its phase. Like films may lie on either cut, and a difference between them can be mainly due to that. Though it passes our marks, it may lie between the polar and antipolar phases, so its energy and stress aren't counted as its faces' own. The bare film that its change counts from lies on another cut of the crystal, so that change includes rearranging the film from one cut to the other. The bare film that its change counts from is only metastable, 0.49 J/m² over one that has left the phase, in r²SCAN+rVV10. It's so thin that its middle lacks one of the crystal's sorts of anion, so our marks don't show whether it keeps the crystal's polarisation, and no shift is given."}, {"member": "2 × (O replaced by 2 F) on each face", "note": "A film that we count as having left this phase is 0.13 J/m² lower in r²SCAN+rVV10. Any faces with which it leaves its phase are passed over, so its faces needn't be those that it has at other thicknesses. It lies on another cut of the crystal than the one that breaks the fewest bonds, on which it ended higher or left its phase. Like films may lie on either cut, and a difference between them can be mainly due to that. The bare film that its change counts from lies on another cut of the crystal, so that change includes rearranging the film from one cut to the other. The bare film that its change counts from is only metastable, 0.49 J/m² over one that has left the phase, in r²SCAN+rVV10. It's so thin that its middle lacks one of the crystal's sorts of anion, so our marks don't show whether it keeps the crystal's polarisation, and no shift is given.", "r²SCAN+rVV10": 8.56, "one-shot HSE06": 9.31, "HSE06": 9.38}], "agreement": {"margin": 0.05, "all methods": {"on_each_member's_sign": {"agree": 2, "disagree": 0}, "on_each_pair's_order": {"agree": 1, "disagree": 0}}, "one-shot HSE06 against r²SCAN+rVV10": {"on_each_member's_sign": {"agree": 2, "disagree": 0}, "on_each_pair's_order": {"agree": 1, "disagree": 0}, "mean_difference": 0.755, "mean_absolute_difference_as_percent_of_the_mean_size": 9.4, "mean_absolute_difference_in_changes_between_members_as_percent_of_their_mean_size": 1.0}, "HSE06 against r²SCAN+rVV10": {"on_each_member's_sign": {"agree": 2, "disagree": 0}, "on_each_pair's_order": {"agree": 1, "disagree": 0}, "mean_difference": 0.795, "mean_absolute_difference_as_percent_of_the_mean_size": 9.9, "mean_absolute_difference_in_changes_between_members_as_percent_of_their_mean_size": 4.8}}}, {"quantity": "the mean surface stress, in N/m", "methods_and_checks": [{"for": ["bare"], "about": "Single points, in VASP unless another code is named, on r²SCAN+rVV10 structures that the learned potential PET-MAD searched, at 0 K with static nuclei. One-shot HSE06 is HSE06's energy and levels on r²SCAN+rVV10's orbitals, without self-consistency. It hasn't been checked against measurements. A search with twice the effort, from another seed, found a lower form, by over 0.02 J/m², in 0 of 40 bare films that keep their phase. The largest gain was 0.00 J/m², or 0% of their mean surface energy. The records give the forms so found, but a film with no such start may have missed as much."}, {"for": ["2 × (H2O taken up) on each face", "2 × (O replaced by 2 F) on each face"], "about": "Single points, in VASP unless another code is named, on r²SCAN+rVV10 structures that the learned potential PET-MAD searched, at 0 K with static nuclei. One-shot HSE06 is HSE06's energy and levels on r²SCAN+rVV10's orbitals, without self-consistency. It hasn't been checked against measurements. A search with twice the effort, from another seed, found a lower form, by over 0.02 J/m², in 3 of 34 films with an ending or moved ions that keep their phase. The largest gain was 0.09 J/m², or 8% of their mean surface energy. The records give the forms so found, but a film with no such start may have missed as much."}], "members": [{"member": "bare", "note": "A film that we count as having left this phase is 0.49 J/m² lower in r²SCAN+rVV10. Any faces with which it leaves its phase are passed over, so its faces needn't be those that it has at other thicknesses. It's so thin that its middle lacks one of the crystal's sorts of anion, so our marks don't show whether it keeps the crystal's polarisation, and no shift is given.", "r²SCAN+rVV10": -1.68}, {"member": "2 × (H2O taken up) on each face", "note": "A film that we count as having left this phase is 0.05 J/m² lower in r²SCAN+rVV10. It lies on another cut of the crystal than the one that breaks the fewest bonds, on which it ended higher or left its phase. Like films may lie on either cut, and a difference between them can be mainly due to that. Though it passes our marks, it may lie between the polar and antipolar phases, so its energy and stress aren't counted as its faces' own. The bare film that its change counts from lies on another cut of the crystal, so that change includes rearranging the film from one cut to the other. The bare film that its change counts from is only metastable, 0.49 J/m² over one that has left the phase, in r²SCAN+rVV10. It's so thin that its middle lacks one of the crystal's sorts of anion, so our marks don't show whether it keeps the crystal's polarisation, and no shift is given."}, {"member": "2 × (O replaced by 2 F) on each face", "note": "A film that we count as having left this phase is 0.13 J/m² lower in r²SCAN+rVV10. Any faces with which it leaves its phase are passed over, so its faces needn't be those that it has at other thicknesses. It lies on another cut of the crystal than the one that breaks the fewest bonds, on which it ended higher or left its phase. Like films may lie on either cut, and a difference between them can be mainly due to that. The bare film that its change counts from lies on another cut of the crystal, so that change includes rearranging the film from one cut to the other. The bare film that its change counts from is only metastable, 0.49 J/m² over one that has left the phase, in r²SCAN+rVV10. It's so thin that its middle lacks one of the crystal's sorts of anion, so our marks don't show whether it keeps the crystal's polarisation, and no shift is given.", "r²SCAN+rVV10": 0.86}]}]}